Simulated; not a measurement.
{"formula": "Mg3(PO4)2", "space_group": "P2_1/c", "property": "relaxed structure and ground state", "method": {"name": "r²SCAN", "program": "dft", "in_general": "The crystal is relaxed with density functional theory in a plane-wave PAW code, using r²SCAN, a meta-GGA functional, with spin. DFT starts from a learned potential's guess (PET-MAD or PET-OMat) where that lies near the starting structure, and from the starting structure too where the guess goes far. A few collinear magnetic orders are tried wherever a moment survives, and the relaxation keeps the starting symmetry unless such an order lowers it. All this is at 0 K, for perfectly ordered crystals, without zero-point energy, spin–orbit coupling, a Hubbard U or long-range dispersion forces."}, "values": {"volume_Å3_per_atom": 12.18, "density_g_per_cm3": 2.76, "formation_energy_eV_per_atom": -2.855, "cohesive_energy_eV_per_atom": 5.52, "band_gap_eV": 5.94, "least_direct_gap_eV": 5.97, "magnetic_order": "none"}, "structure": {"cell": {"a": 5.085, "b": 8.208, "c": 8.847, "beta": 120.93}, "sites": [["Mg", "2a", 0, 0, 0], ["Mg", "4e", 0.0119, 0.1435, 0.6077], ["P", "4e", 0.3364, 0.6952, 0.3011], ["O", "4e", 0.1825, 0.6354, 0.7395], ["O", "4e", 0.1922, 0.5753, 0.145], ["O", "4e", 0.26, 0.6449, 0.4417], ["O", "4e", 0.3172, 0.1988, 0.1233]], "relaxed_in": "r²SCAN", "starting_structure": "a measured one from the Crystallography Open Database", "before_relaxation": {"space_group": "P2_1/c", "cell": {"a": 5.071, "b": 8.282, "c": 8.832, "beta": 120.93}, "sites": [["Mg", "2a", 0, 0, 0], ["Mg", "4e", 0.0175, 0.1432, 0.6095], ["P", "4e", 0.3359, 0.6946, 0.3004], ["O", "4e", 0.1878, 0.6371, 0.7408], ["O", "4e", 0.1914, 0.5759, 0.1455], ["O", "4e", 0.2599, 0.6446, 0.4411], ["O", "4e", 0.3226, 0.1995, 0.1262]]}}, "measured": ["Measured at 296 K: a = 5.071 Å, b = 8.282 Å, c = 8.832 Å and β = 120.93° (Hong et al., Acta Crystallographica C, 2010; COD 2017953). The relaxed volume is 0.5% smaller. In the measured cell, the relaxed fractional coordinates put every atom within 0.03 Å of its measured place."], "notes_on_the_results": {"notes": ["Relaxed Mg₃(PO₄)₂: space group P2_1/c, 26 atoms in the primitive cell, 12.18 Å³ per atom, 2.76 g/cm³", "Neighbours: Mg1 has 6 O (2 at 2.03, 2 at 2.14 and 2 at 2.16 Å) [MgO₆ octahedron, angles 81 to 99°]. Mg2 has 5 O at 1.97 to 2.12 Å. P has 4 O (1 at 1.53, 2 at 1.54 and 1 at 1.55 Å). O1, O2, O3 and O4 have 1 P at 1.53 to 1.55 Å and 2 Mg at 1.97 to 2.16 Å. The shortest Mg–Mg distance is 2.99 Å.", "Formation energy: −2.855 eV per atom, from hcp Mg (space group P6_3/mmc), black P (space group Cmce; measured enthalpies usually start from red P or else from white P, which lies higher) and O₂ molecules.", "Cohesive energy: 5.52 eV per atom, from free atoms. The elements' own are Mg 1.71, P 3.39, O 2.84.", "Magnetism: no moments survive from a start with parallel spins.", "Band gap (r²SCAN): 5.94 eV, indirect, from a point near k = (0, 0, 0.33) to Γ. At their nearest, the two edges' k-points lie 0.28 Å⁻¹ apart. The least direct gap is 5.97 eV, at Γ. Here k is in the reciprocal axes of the conventional cell."]}, "run_times": {"this_calculation": ["r²SCAN single point, 2 runs (26 atoms): 8 s (36 k-points, spin-polarised) and 10 s (144 k-points) on 16 vCPUs (AMD EPYC).", "r²SCAN relaxation (26 atoms, 36 k-points, 5 steps): 9 s on 16 vCPUs (AMD EPYC).", "r²SCAN single point with band energies, 2 runs (26 atoms, 36 k-points): 9 s (bands at 31 k-points) and 14 s (bands at 95 k-points) on 16 vCPUs (AMD EPYC).", "Together these used 13 vCPU-minutes."]}}